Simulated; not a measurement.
{"formula": "Mg2In7", "space_group": "P-31m", "property": "relaxed structure and formation energy", "method": {"name": "r²SCAN", "program": "dft", "known_error": "On alloys and other crystals with few anions or none in our tests, it missed measured formation enthalpies by 0.05 eV per atom and volumes by 1.5% on average. Its competing phases and elements may have used any of our builds. Put on one zero, their energies agreed within 0.13 meV per atom in nine of ten, but about one magnetic run in fifty ended in another state."}, "notes": ["A learned potential took the relaxation's first steps, and DFT finished it. No distortion of lower symmetry was looked for, except any that an order of spins or orbitals brings, so the crystal may be unstable against one.", "The hull is built from a list of measured and predicted phases of these elements, in the same method. Most of those were relaxed by a learned potential and then loosely by DFT, which in a few left the potential's cell as it was.", "The states at the Fermi level are averaged over about 0.1 eV.", "A label such as In1 counts that element's sites, in the structure's order.", "The formation energy is relative to hcp Mg and tetragonal In.", "Our list of phases has no other structure of this formula, so none was compared."], "structure": {"cell": {"a": 5.939, "c": 7.353}, "sites": [["Mg", "2c", "1/3", "2/3", 0], ["In", "1a", 0, 0, 0], ["In", "6k", 0.3401, 0, 0.3308]], "relaxed_in": "r²SCAN", "before_relaxation": {"source": "a calculated one from the Alexandria database", "space_group": "P-31m", "cell": {"a": 5.727, "c": 8.138}, "sites": [["Mg", "2c", "1/3", "2/3", 0], ["In", "1a", 0, 0, 0], ["In", "6k", 0.3357, 0, 0.3262]]}}, "values": {"formation_energy_eV_per_atom": -0.042, "energy_above_hull_meV_per_atom": 33, "cohesive_energy_eV_per_atom": 2.29, "band_gap_eV": 0.0, "states_at_fermi_level_per_eV_per_atom": 0.39, "unenhanced_sommerfeld_coefficient_mJ_per_K2_per_mol_of_atoms": 0.92, "density_g_per_cm3": 6.3, "volume_Å3_per_atom": 24.96, "magnetic_order": "none", "dimensions_of_bonding": 3, "is_polar": false, "nearest_neighbours_Å": {"Mg–In": 3.12, "In–In": 3.13}, "neighbours": {"Mg": "9 In (6 at 3.12 and 3 at 3.43 Å) and 3 Mg at 3.43 Å [cuboctahedron]", "In1": "6 In at 3.16 Å and 6 Mg at 3.43 Å [cuboctahedron]", "In2": "2 Mg at 3.12 Å and 10 In at 3.13 to 3.50 Å [cuboctahedron]"}, "lowest_mixture_of_other_formulas": [{"formula": "Mg2In5", "space_group": "P4/mbm", "share_of_atoms": 0.778, "formation_energy_eV_per_atom": -0.096, "structure_is_by_analogy": true}, {"formula": "In", "share_of_atoms": 0.222}], "energy_above_that_mixture_meV_per_atom": 33}, "notes_on_the_results": {"notes": ["No moments survive from a start with parallel spins."]}, "run_times": {"relaxation_and_ground_state": ["The learned potential PET-MAD, first guess at the structure, which DFT may not use (9 atoms): 9 s on 4 vCPUs (Intel Xeon).", "r²SCAN single point, 4 runs (9 atoms): from 6 s (180 k-points, light settings) to 13 s (567 k-points) on 4 vCPUs (Intel Xeon), summing to 37 s.", "r²SCAN relaxation, 2 runs (9 atoms): 24 s (245 k-points, 7 steps) and 24 s (567 k-points, 9 steps) on 16 vCPUs (AMD EPYC).", "r²SCAN single point with band energies (9 atoms, 294 k-points, bands at 138 k-points): 9 s on 16 vCPUs (AMD EPYC).", "Together these used 18 vCPU-minutes."]}}